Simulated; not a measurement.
{"formula": "FeCu4Zn5", "space_group": "P4/mmm", "property": "orbital make-up of the electronic states", "method": {"name": "r²SCAN, with Löwdin's projections of the states", "program": "our DFT code", "known_error": "In our tests on 61 crystals, our DFT code and VASP agreed within 0.05 eV on a centre and 1 point on a share nine times in ten, but another choice of orbitals often changes a share by 10 to 60% of itself, and typically moves a centre by 0.1 eV, or by 0.3 for an early metal's d and 0.7 for a metal's p."}, "notes": ["Our DFT code projects the states on free atoms' orbitals, made orthogonal by Löwdin's method, and our own script averages over energy, so counts and shares are approximate.", "A shell's centre is the mean energy of the middle 80% of its filled states, over all its element's atoms, and its marks are the means around their 10% and 90% points. Its count includes its share of the bonds, so a formally empty shell has one too.", "In our tests against measurement (in arXiv:1505.05245 and arXiv:2007.11150), r²SCAN put the d states of Zn and Cd 1.6 to 3.2 eV too high.", "Energies are from the Fermi level, and states are counted down to −12 eV, or −17 for Zn 3d. A shell may have gaps between its marks, so its centre is a mean and needn't be a level. Weight in a distant band can pull a mark far out, and the centre too.", "Densities of states are of both spins, and are converged to about 5%, except beside narrow peaks and in dips. Those at the Fermi level are averaged over about 0.1 eV, so beside a steep edge they take in its tail.", "The remaining notes are on the crystal's structure and ground state.", "r²SCAN puts the magnetic metals Cr, Fe and Co too low in energy beside many of their compounds, so one that has been made can seem unstable, most of all where that element is among its competing phases.", "r²SCAN can give a metal moments that are too large, or that the real one lacks, and can choose the wrong order."], "caution": "Some of these results are doubtful; see the notes after them.", "values": {"filled_shells": {"Fe 3d": {"electrons_per_atom": 6.9, "centre_eV": -2.74, "lower_mark_eV": -4.5, "upper_mark_eV": -0.8}, "Cu 3d": {"electrons_per_atom": 9.8, "centre_eV": -3.41, "lower_mark_eV": -4.6, "upper_mark_eV": -2.6}, "Zn 3d": {"electrons_per_atom": 10.0, "centre_eV": -7.75, "lower_mark_eV": -8.2, "upper_mark_eV": -7.1}}, "states_at_the_fermi_level_per_eV_per_atom": 0.3, "mean_states_per_eV_per_atom_in_ranges_from_the_fermi_level": {"−1.5 to 0 eV": 0.38, "−0.3 to 0 eV": 0.32, "0 to 0.3 eV": 0.28, "0 to 1.5 eV": 0.3}, "shares_at_the_fermi_level_percent": {"Fe 3d": 24, "Cu 3d": 9, "Zn 3d": 1, "the rest": 65}, "states_at_the_fermi_level_per_eV_per_atom_of_its_element": {"Fe 3d": 0.72, "Cu 3d": 0.07, "Zn 3d": 0.008}}, "structure": {"cell": {"a": 2.676, "c": 17.426}, "sites": [["Fe", "1a", 0, 0, 0], ["Cu", "2g", 0, 0, 0.2029], ["Cu", "2g", 0, 0, 0.4008], ["Zn", "1d", 0.5, 0.5, 0.5], ["Zn", "2h", 0.5, 0.5, 0.1036], ["Zn", "2h", 0.5, 0.5, 0.3017]], "relaxed_in": "r²SCAN", "starting_structure": "a calculated one from the Alexandria database"}, "ground_state": {"method": "r²SCAN", "program": "our DFT code", "energy_above_hull_meV_per_atom": 27, "magnetic_order": "ferromagnetic", "kind_of_order_is_decided_in_this_method": false}, "notes_on_the_results": {"notes": ["Within 1.5 eV of the Fermi level the density of states, per eV and atom and averaged over about 0.1 eV, is highest (0.47) at −1.40 eV. Within 1.5 eV of the Fermi level it is lowest (0.25) at +0.80 eV.", "The rest of the states lies in shells that aren't named, such as most elements' outer s, or in no orbital, as between the atoms. At the Fermi level it is so large that the named shells are a poor description. Most metals' empty p shells aren't projected on, so their neighbours' counts and shares take in part of that weight.", "The remaining notes are on the crystal's structure and ground state.", "The magnetic order is undecided, since the lowest states are too close to rank with confidence."]}, "run_times": {"this_property": ["Our DFT code, r²SCAN single point with density of states (10 atoms, 507 k-points, 2,304-point k-mesh for the density of states, spin-polarised): 54 s on 16 vCPUs (AMD EPYC)."]}}